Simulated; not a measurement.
{"formula": "K2CrOF5", "space_group": "Cmcm", "property": "infrared spectrum", "method": {"name": "r²SCAN+U (U = 1 eV on Cr), from the harmonic vibrations at Γ and the Born charges, with those charges from Berry phases, and with the electronic permittivity in HSE06", "program": "dft", "known_error": "In our tests of r²SCAN on 200 measured infrared and Raman lines of 41 crystals, half of the frequencies were within 1.6% and nine in ten within 7%, soft ones worst, but no intensity was compared with a measurement; none of those tests was on a magnet."}, "notes": ["In our tests HSE06's electronic permittivity was 5% below the measured one in MnO, and 7 to 25% below PBEsol+U's in four oxides.", "By symmetry, the optical modes are 8Ag + 8B1g + 4B2g + 7B3g, seen in Raman spectra alone; 7B1u + 8B2u + 6B3u, seen in infrared spectra alone; and 3Au, seen in neither.", "Only a few kinds of bond are examined in naming a mode's motion, so it may also stretch others.", "The lines are at their harmonic, transverse frequencies. Stability away from Γ wasn't calculated. Intensities are areas, averaged over directions and for a mole of the formula as it's written. A relative one has the largest as 100, and is null where symmetry forbids the line. Brackets give the direction of the field that is absorbed. Only the main shares of the kinetic energy are given.", "The remaining notes are on the crystal's structure and ground state.", "In our tests on five chlorides and bromides, the gap in r²SCAN with a U was up to 1.5 eV too narrow. We have tested no fluoride, whose gap may be several eV too narrow.", "r²SCAN+U can choose the wrong magnetic order, or give one to a crystal that really has none."], "caution": "Some of these results are doubtful; see the notes after them.", "structure": {"cell": {"a": 8.482, "b": 7.763, "c": 8.202}, "sites": [["K", "8e", 0.217, 0, 0], ["Cr", "4c", 0, 0.2928, 0.25], ["O", "4c", 0, 0.4945, 0.25], ["F", "4c", 0, 0.0427, 0.25], ["F", "8f", 0, 0.2665, 0.0269], ["F", "8g", 0.2161, 0.265, 0.25]], "relaxed_in": "r²SCAN+U (U = 1 eV on Cr)", "starting_structure": "a calculated one from the Materials Project"}, "values": {"infrared_active_lines": 21, "strongest_line_cm-1": 582, "its_intensity_km_per_mol": 471, "total_intensity_km_per_mol": 1958, "highest_polar_longitudinal_frequency_cm-1": 1019, "lines": [{"frequency_cm-1": 49, "symmetry": "B1g", "relative_intensity": null, "raman_active": true, "kinetic_energy": "F 46%, O 40%"}, {"frequency_cm-1": 56, "symmetry": "B3u (∥ a)", "relative_intensity": 0, "raman_active": false, "kinetic_energy": "F 62%, O 33%"}, {"frequency_cm-1": 59, "symmetry": "B2g", "relative_intensity": null, "raman_active": true, "kinetic_energy": "F 91%"}, {"frequency_cm-1": 65, "symmetry": "B3g", "relative_intensity": null, "raman_active": true, "kinetic_energy": "F 67%, O 31%"}, {"frequency_cm-1": 67, "symmetry": "Ag", "relative_intensity": null, "raman_active": true, "kinetic_energy": "F 42%, Cr 31%, K 19%"}, {"frequency_cm-1": 73, "symmetry": "B1g", "relative_intensity": null, "raman_active": true, "kinetic_energy": "F 68%, Cr 18%"}, {"frequency_cm-1": 81, "symmetry": "Au", "relative_intensity": null, "raman_active": false, "kinetic_energy": "F 78%, K 22%"}, {"frequency_cm-1": 85, "symmetry": "B1u (∥ c)", "relative_intensity": 0, "raman_active": false, "kinetic_energy": "K 58%, F 30%"}, {"frequency_cm-1": 100, "symmetry": "B2g", "relative_intensity": null, "raman_active": true, "kinetic_energy": "K 91%"}, {"frequency_cm-1": 104, "symmetry": "Au", "relative_intensity": null, "raman_active": false, "kinetic_energy": "K 78%, F 22%"}, {"frequency_cm-1": 105, "symmetry": "B3g", "relative_intensity": null, "raman_active": true, "kinetic_energy": "F 61%, Cr 37%"}, {"frequency_cm-1": 112, "symmetry": "B1u (∥ c)", "relative_intensity": 6, "raman_active": false, "kinetic_energy": "K 56%, F 25%"}, {"frequency_cm-1": 120, "symmetry": "B1g", "relative_intensity": null, "raman_active": true, "kinetic_energy": "K 96%"}, {"frequency_cm-1": 122, "symmetry": "B3g", "relative_intensity": null, "raman_active": true, "kinetic_energy": "K 99%"}, {"frequency_cm-1": 126, "symmetry": "B2u (∥ b)", "relative_intensity": 21, "raman_active": false, "kinetic_energy": "K 68%, F 18%"}, {"frequency_cm-1": 126, "symmetry": "B3u (∥ a)", "relative_intensity": 24, "raman_active": false, "kinetic_energy": "K 63%, F 29%"}, {"frequency_cm-1": 128, "symmetry": "B2g", "relative_intensity": null, "raman_active": true, "kinetic_energy": "K 100%"}, {"frequency_cm-1": 131, "symmetry": "Ag", "relative_intensity": null, "raman_active": true, "kinetic_energy": "K 80%, F 16%"}, {"frequency_cm-1": 133, "symmetry": "B1g", "relative_intensity": null, "raman_active": true, "kinetic_energy": "K 80%, F 17%"}, {"frequency_cm-1": 133, "symmetry": "B1u (∥ c)", "relative_intensity": 19, "raman_active": false, "kinetic_energy": "K 53%, F 42%"}, {"frequency_cm-1": 156, "symmetry": "B2u (∥ b)", "relative_intensity": 0, "raman_active": false, "kinetic_energy": "K 98%"}, {"frequency_cm-1": 167, "symmetry": "B3u (∥ a)", "relative_intensity": 3, "raman_active": false, "kinetic_energy": "F 74%, O 25%"}, {"frequency_cm-1": 172, "symmetry": "B1g", "relative_intensity": null, "raman_active": true, "kinetic_energy": "F 70%, O 20%"}, {"frequency_cm-1": 180, "symmetry": "B1u (∥ c)", "relative_intensity": 1, "raman_active": false, "kinetic_energy": "F 70%, O 28%"}, {"frequency_cm-1": 193, "symmetry": "B3g", "relative_intensity": null, "raman_active": true, "kinetic_energy": "F 75%, O 24%"}, {"frequency_cm-1": 224, "symmetry": "B2u (∥ b)", "relative_intensity": 0, "raman_active": false, "kinetic_energy": "F 100%"}, {"frequency_cm-1": 226, "symmetry": "Ag", "relative_intensity": null, "raman_active": true, "kinetic_energy": "F 100%"}, {"frequency_cm-1": 281, "symmetry": "Au", "relative_intensity": null, "raman_active": false, "kinetic_energy": "F 100%"}, {"frequency_cm-1": 288, "symmetry": "B2g", "relative_intensity": null, "raman_active": true, "kinetic_energy": "F 100%"}, {"frequency_cm-1": 325, "symmetry": "B2u (∥ b)", "relative_intensity": 24, "raman_active": false, "kinetic_energy": "F 54%, Cr 34%"}, {"frequency_cm-1": 326, "symmetry": "Ag", "relative_intensity": null, "raman_active": true, "kinetic_energy": "F 56%, Cr 31%"}, {"frequency_cm-1": 326, "symmetry": "B1u (∥ c)", "relative_intensity": 9, "raman_active": false, "kinetic_energy": "F 88%"}, {"frequency_cm-1": 328, "symmetry": "B3u (∥ a)", "relative_intensity": 14, "raman_active": false, "kinetic_energy": "F 66%, Cr 27%"}, {"frequency_cm-1": 328, "symmetry": "B1g", "relative_intensity": null, "raman_active": true, "kinetic_energy": "F 74%, Cr 22%"}, {"frequency_cm-1": 339, "symmetry": "B3g", "relative_intensity": null, "raman_active": true, "kinetic_energy": "F 92%"}, {"frequency_cm-1": 340, "symmetry": "B1u (∥ c)", "relative_intensity": 8, "raman_active": false, "kinetic_energy": "F 45%, O 39%, Cr 17%"}, {"frequency_cm-1": 341, "symmetry": "B1g", "relative_intensity": null, "raman_active": true, "kinetic_energy": "F 63%, O 32%"}, {"frequency_cm-1": 348, "symmetry": "B3u (∥ a)", "relative_intensity": 0, "raman_active": false, "kinetic_energy": "F 71%, O 27%"}, {"frequency_cm-1": 353, "symmetry": "B3g", "relative_intensity": null, "raman_active": true, "kinetic_energy": "F 48%, O 42%"}, {"frequency_cm-1": 398, "symmetry": "Ag", "relative_intensity": null, "raman_active": true, "kinetic_energy": "F 98%", "motion": "stretches Cr–F"}, {"frequency_cm-1": 401, "symmetry": "B2u (∥ b)", "relative_intensity": 16, "raman_active": false, "kinetic_energy": "F 98%", "motion": "stretches Cr–F"}, {"frequency_cm-1": 481, "symmetry": "Ag", "relative_intensity": null, "raman_active": true, "kinetic_energy": "F 100%", "motion": "stretches Cr–F"}, {"frequency_cm-1": 501, "symmetry": "B2u (∥ b)", "relative_intensity": 2, "raman_active": false, "kinetic_energy": "F 99%", "motion": "stretches Cr–F"}, {"frequency_cm-1": 574, "symmetry": "B3u (∥ a)", "relative_intensity": 97, "raman_active": false, "kinetic_energy": "F 60%, Cr 40%", "motion": "stretches Cr–F"}, {"frequency_cm-1": 578, "symmetry": "B1g", "relative_intensity": null, "raman_active": true, "kinetic_energy": "F 59%, Cr 40%", "motion": "stretches Cr–F"}, {"frequency_cm-1": 582, "symmetry": "B1u (∥ c)", "relative_intensity": 100, "raman_active": false, "kinetic_energy": "F 60%, Cr 39%", "motion": "stretches Cr–F"}, {"frequency_cm-1": 582, "symmetry": "Ag", "relative_intensity": null, "raman_active": true, "kinetic_energy": "F 89%", "motion": "stretches Cr–F"}, {"frequency_cm-1": 582, "symmetry": "B2u (∥ b)", "relative_intensity": 15, "raman_active": false, "kinetic_energy": "F 90%", "motion": "stretches Cr–F"}, {"frequency_cm-1": 613, "symmetry": "B3g", "relative_intensity": null, "raman_active": true, "kinetic_energy": "F 56%, Cr 44%", "motion": "stretches Cr–F"}, {"frequency_cm-1": 997, "symmetry": "B2u (∥ b)", "relative_intensity": 54, "raman_active": false, "kinetic_energy": "O 76%, Cr 24%", "motion": "stretches Cr–O"}, {"frequency_cm-1": 997, "symmetry": "Ag", "relative_intensity": null, "raman_active": true, "kinetic_energy": "O 76%, Cr 24%", "motion": "stretches Cr–O"}]}, "ground_state": {"method": "r²SCAN+U", "program": "dft", "energy_above_hull_meV_per_atom": 52, "magnetic_order": "antiferromagnetic", "kind_of_order_is_decided_in_this_method": false}, "notes_on_the_results": {"notes": ["The second strongest line, at 574 cm⁻¹, is 97% as strong as the strongest, so a small error could make them change places.", "The Born charges, as means over directions and each element's atoms, are 1.18 for K, 3.46 for Cr, −0.84 for O and −1.00 for F. A line's dipole needn't follow from the mean Born charges, since their principal values run from −1.36 to −0.58 for O and from −1.73 to −0.63 for F.", "The remaining notes are on the crystal's structure and ground state.", "The crystal's relaxation began in space group C2/c with 18 atoms in the primitive cell, and ended within 0.03 Å of the higher symmetry of space group Cmcm.", "The magnetic order is undecided, since the lowest states are too close to rank with confidence.", "The gap depends on the order: in r²SCAN+U and on the same k-points, another state, with a net moment of 1.0 μB per formula unit, has a gap that is 0.18 eV narrower."]}, "run_times": {"this_property": ["r²SCAN+U finite-difference Γ-point phonons with their ground state (18 atoms, 72 k-points, spin-polarised): 6.4 min on 16 vCPUs (AMD EPYC).", "r²SCAN+U single point with Berry-phase polarisation, 21 runs (18 atoms, 100 k-points, spin-polarised): 13 to 30 s each on 16 vCPUs (AMD EPYC), summing to 7.2 min.", "HSE06 single point (18 atoms, 3×3×3 k-mesh, spin-polarised): 3.7 min on 16 vCPUs (AMD EPYC).", "HSE06 DFPT permittivity and Born charges with their ground state (18 atoms, 3×3×3 k-mesh, further k-points of its own for the field's response, spin-polarised): 3.1 min on 32 vCPUs (AMD EPYC).", "Together these used 6.3 vCPU-hours."]}}